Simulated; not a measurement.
{"step": "CCHCHCCHCHCH2CO* + O* → CCHCHCCHCHCHCO* + OH*", "face": "Rh(211)", "about": "Part of a network of reactions for the thermal atomic layer deposition of Rh on itself. The slab was cut from the crystal at rev-vdW-DF2's lattice (a = 3.811 Å), and is 8.4 Å thick, with its lowest 50% of atoms held. It has (111) terraces three atoms wide, between (100) steps. In rev-vdW-DF2's tests of this slab with Cl, CO and an adatom, a finer k-mesh than the energies' moved an energy of adsorption by up to 0.02 eV (1.3%), a wider cell (where the site was the same) by 0.006 eV (0.4%), and more held layers by 0.03 eV (1.7%), where the percentages are of those energies' mean size. The clean slab has no moment in rev-vdW-DF2, but r²SCAN+rVV10 has a magnetic state that is 2 meV an atom lower, which isn't used.", "method": "Plane-wave PAW DFT in our DFT code. rev-vdW-DF2 made the structures and vibrations, from starts that learned potentials proposed, and r²SCAN+rVV10, optB88-vdW and RPBE are single points on those structures. optB88-vdW is close kin to rev-vdW-DF2, so their agreement shows little, and RPBE has no dispersion, so it binds large fragments too weakly. A star marks what is adsorbed. Each fragment is alone in its cell on a clean face, where a film that grows is crowded and rough. Energies are electronic, with no zero-point energy unless they say so. The slab is Rh120, with its lowest 60 atoms held, in a cell of 1.78 nm² by 25 Å, with a dipole correction. Its k-mesh is 2×2 shifted for structures and 2×2 shifted for energies, which are extrapolated from a Gaussian smearing of 0.2 eV. Each energy had a search for lower electronic states. rev-vdW-DF2's also tested for a magnet, and the other methods have spin only where it found one. Wavenumbers are with the slab held still, so by the reduced mass the stretch of a bond to one of its atoms is too low, by up to about half where that atom is much the lighter. Reactants and products are each at their lowest found, and apart, from runs that aren't among those timed here. Atoms count as bonded within 1.22 times the sum of their covalent radii plus 0.1 Å, and hollows of different stacking aren't told apart.", "search": "The learned potential PET-MAD began 18 scans and 40 guesses with the bonds half made, and refined the lowest, which it also tried at 24 other places. Another learned potential climbed from 32 copies of the lowest tops. DFT tried 3 of the lowest paths, and a lower one may exist. Moves between sites and conformers are taken to be faster than the step. One calculator jumped between all these structures, which is the likely cause of any warning on its trajectory's energy.", "known_errors": ["Against 15 barriers of small molecules on Ru, Rh, Ir and NiAl, derived from measurements (three are those of functionals that match molecular beams, one of them RPBE), the mean absolute error was 0.41 eV (46% of the mean size) in rev-vdW-DF2, 0.50 (55%) in r²SCAN+rVV10, 0.35 (39%) in optB88-vdW and 0.16 (18%) in RPBE. On average rev-vdW-DF2 put the 7 from the gas 0.56 eV (77%) too low, the 5 splittings on the surface 0.29 eV (31%) too low and the 3 recombinations 0.28 eV (22%) too high. In rev-vdW-DF2, 29 differences between them of over 0.2 eV (0.87 on average) were 58% off, and 86% had the right sign. So rev-vdW-DF2 missed our pass mark (0.2 eV and 25%, with differences under 50% off and 85% right in sign). RPBE met it. Trends between faces are barely tested. No measured case had a halogen, a precursor or a large ligand, or was on Mo or a silicide.", "A random 162 steps were searched again on PET-MAD alone, about three times as hard and from another seed. In rev-vdW-DF2 its top was over 0.1 eV lower (about 14% of a typical barrier) in 24, and that much higher in 11. Only 10 of the lower ones were converged saddles that lead to the products, and those were at most 0.5 eV lower.", "As a test of the program alone, VASP made r²SCAN+rVV10 single points on the same structures for 1099 steps of smaller fragments without spin. Its barriers differed from our DFT code's by a mean 0.004 eV (0.6% of their mean size), and by at most 0.03."], "outcome": "The top is a saddle that was converged on DFT's forces, with a negative curvature along its mode. DFT relaxations from its two sides gave the structures before and after it. Those could stop at 0.05 eV/Å, so either may be a shelf and no true minimum.", "top_above_the_reactants_eV": {"rev-vdW-DF2": 1.42, "r²SCAN+rVV10": 1.51, "optB88-vdW": 1.47, "RPBE": 1.49, "range": "0.09 eV, 6% of their mean size (0.09 eV without RPBE)"}, "reaction_energy_eV": {"rev-vdW-DF2": -0.21, "r²SCAN+rVV10": -0.33, "optB88-vdW": -0.13, "RPBE": -0.17, "range": "0.20 eV, 95% of their mean size (0.20 eV without RPBE)", "signs": "agree"}, "rates": {"about": "By transition-state theory, at kT/h over the highest in free energy of the top and the two sides, with no tunnelling, diffusion or count of equivalent paths. Where two fragments meet, a constant is per site, and is to be multiplied by both coverages. The adsorbate's atoms vibrate harmonically on a rigid slab, with imaginary modes and those under 50 cm⁻¹ raised to that, which understates the entropy of what is loosely bound.", "°C": [200, 300, 400], "forward": {"rev-vdW-DF2_zero_point_change_to_the_top_eV": -0.17, "rev-vdW-DF2_prefactor_over_the_top_at_300_°C_per_s": "7.4e+12", "log10_rate_constant_per_s": {"rev-vdW-DF2": [-0.5, 1.9, 3.6], "r²SCAN+rVV10": [-1.5, 1.1, 2.9], "optB88-vdW": [-1.0, 1.5, 3.2], "RPBE": [-1.3, 1.2, 3.0], "range": [1.0, 0.8, 0.7], "range_without_RPBE": [1.0, 0.8, 0.7]}}, "backward": {"rev-vdW-DF2_zero_point_change_to_the_top_eV": -0.16, "rev-vdW-DF2_prefactor_over_the_top_at_300_°C_per_s": "5.1e+12", "log10_rate_constant_per_s": {"rev-vdW-DF2": [-3.0, -0.2, 1.7], "r²SCAN+rVV10": [-5.3, -2.1, 0.1], "optB88-vdW": [-2.7, 0.0, 1.9], "RPBE": [-3.3, -0.5, 1.5], "range": [2.6, 2.1, 1.8], "range_without_RPBE": [2.6, 2.1, 1.8]}}}, "in_rev-vdW-DF2": {"apart": {"CCHCHCCHCHCH2CO*": "C to 3 Rh; C to 1 Rh (×3); C to 2 Rh (×3); O to 1 Rh", "O*": "O to 2 Rh", "CCHCHCCHCHCHCO*": "C to 3 Rh (×2); C to 1 Rh (×5); C to 2 Rh; O to 1 Rh", "OH*": "O to 2 Rh"}, "along_the_path": {"before": {"eV_against_the_top_on_the_structures_mesh": -1.04, "parting_C11–H12_Å": 1.1, "forming_H12–O16_Å": 2.98, "bonded": "C to 3 Rh; C to 1 Rh (×4); C to 2 Rh (×2); O to 1 Rh; O to 2 Rh"}, "top": {"eV_against_the_top_on_the_structures_mesh": 0.0, "parting_C11–H12_Å": 1.39, "forming_H12–O16_Å": 1.25, "bonded": "C to 3 Rh; C to 1 Rh (×4); C to 2 Rh (×2); O to 1 Rh; O to 2 Rh"}, "after": {"eV_against_the_top_on_the_structures_mesh": -0.98, "parting_C11–H12_Å": 2.72, "forming_H12–O16_Å": 0.98, "bonded": "C to 3 Rh; C to 1 Rh (×5); C to 2 Rh (×2); O to 1 Rh; O to 2 Rh"}}, "at_the_top": {"bonds_to_the_slab_Å": {"C1–Rh(s)": [1.98, 2.0, 2.02], "C2–Rh(s)": [2.25], "C4–Rh(s)": [2.41], "C6–Rh(s)": [2.03, 2.05], "C7–Rh(s)": [2.25], "C9–Rh(s)": [2.2], "C14–Rh(s)": [2.15, 2.18], "O15–Rh(s)": [2.1], "O16–Rh(s)": [1.95, 2.05]}, "own_bonds_Å": {"C1–C2": 1.46, "C2–C4": 1.45, "C4–C6": 1.45, "C6–C7": 1.47, "C7–C9": 1.42, "C9–C11": 1.49, "C11–H12": 1.39, "C11–C14": 1.46, "C14–O15": 1.29, "H12–O16": 1.25}, "bader_charge_e": -1.54, "bader_charges_e": {"C1": -0.33, "C2": -0.07, "C4": -0.07, "C6": -0.18, "C7": -0.07, "C9": -0.05, "C11": -0.12, "C14": 0.54, "O15": -1.0, "O16": -0.84}, "work_function_eV": {"clean": 5.14, "with_it": 4.94}, "d_band_centre_of_the_bonded_atoms_when_clean_eV": -1.75, "largest_move_of_a_slab_atom_Å": 0.21, "wavenumbers_cm-1": "1499i 128 153 180 227 252 275 288 308 322 331 334 351 372 427 466 481 499 505 563 587 669 687 749 781 804 833 853 899 970 1016 1038 1092 1169 1189 1213 1246 1265 1281 1337 1342 1358 1406 2852 2972 2977 2993 3014", "structure_Å": "C1 0.00 0.00 0.21; C2 -1.11 0.01 1.16; H3 -1.09 -0.74 1.96; C4 -1.81 1.25 1.44; H5 -2.19 1.36 2.47; C6 -1.74 2.46 0.66; C7 -1.23 3.79 1.03; H8 -1.93 4.64 1.01; C9 0.04 3.99 1.64; H10 0.52 3.08 2.04; C11 0.56 5.26 2.22; H12 1.88 4.86 2.14; H13 0.34 5.47 3.28; C14 0.77 6.42 1.36; O15 1.05 7.59 1.81; O16 2.93 4.59 1.50; Rh(s) -0.94 -0.28 -1.51; Rh(s) 1.46 -1.15 -0.56; Rh(s) 1.00 1.51 -0.64; Rh(s) -2.98 -0.67 0.08; Rh(s) -3.65 1.99 0.07; Rh(s) -1.45 2.38 -1.35; Rh(s) 0.36 4.10 -0.53; Rh(s) -0.11 6.76 -0.62; Rh(s) 2.36 5.89 0.02; Rh(s) 1.73 8.56 0.07; Rh(s) 2.89 3.23 0.10"}}, "notes": ["Whatever has over nine atoms other than H is in a wider cell than the rest. Each energy is taken against its own cell's clean slab."], "run_times": ["a search for a fragment's poses with the learned potential PET-MAD (135 atoms): 1,298 s on 16 vCPUs (AMD EPYC).", "a search for a step's saddles with the learned potential PET-MAD (136 atoms): 2,446 s on 16 vCPUs (AMD EPYC).", "rev-vdW-DF2 search for a saddle and its ends in our DFT code, with the learned potential PET-MAD choosing the steps, 2 runs (136 atoms): 1,700 to 2,698 s each on 16 vCPUs (AMD EPYC, Intel Xeon).", "rev-vdW-DF2 relaxation of a slab in our DFT code (120 atoms): 124 s on 16 vCPUs (AMD EPYC).", "rev-vdW-DF2 single point on a slab in our DFT code, with a search for lower electronic states, 3 runs (120 to 136 atoms): 351 to 681 s each on 16 vCPUs (AMD EPYC, Intel Xeon).", "r²SCAN+rVV10 single point on a slab in our DFT code, with a search for lower electronic states, 2 runs (120 to 136 atoms): 295 to 431 s each on 16 vCPUs (AMD EPYC, Intel Xeon).", "optB88-vdW single point on a slab in our DFT code, with a search for lower electronic states, 2 runs (120 to 136 atoms): 85 to 261 s each on 16 vCPUs (AMD EPYC, Intel Xeon).", "RPBE single point on a slab in our DFT code, with a search for lower electronic states, 2 runs (120 to 136 atoms): 174 to 255 s each on 16 vCPUs (Intel Xeon).", "searches for saddles and their ends with a learned potential, and not DFT (136 atoms): 28 s on one shared H100.", "rev-vdW-DF2 force constants of an adsorbate by finite differences in our DFT code, 3 runs (136 atoms): 1,737 to 2,279 s each on 16 vCPUs (AMD EPYC, Intel Xeon)."]}